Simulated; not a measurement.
{"formula": "HfTiMnIn", "space_group": "P4mm", "property": "magnetic ordering temperature, exchange couplings and magnons", "method": {"name": "r²SCAN linear response, with a classical Monte Carlo", "program": "The DFT code and UppASD 6.0.2"}, "notes": ["The spins are turned slightly, with all the electrons free to relax, and the energy is mapped on E = −Σ J e·e over pairs of unit vectors, so a positive J favours parallel spins.", "The response is on a k-mesh of 1,800 points, with 52 empty bands and a smearing of 0.1 eV.", "The Curie–Weiss temperature is much rougher than an ordering temperature, and can have the wrong sign where couplings compete.", "A coupling's neighbours are the number of such pairs that an atom of its first site has, on average.", "The values leave out spin–orbit coupling.", "The remaining notes are on the crystal's structure and ground state.", "r²SCAN can give a metal moments that are too large, or that the real one lacks, and can choose the wrong order."], "caution": "Some of these results are doubtful; see the notes after them.", "structure": {"cell": {"a": 3.255, "c": 6.841}, "sites": [["Hf", "1a", 0, 0, 0], ["Ti", "1a", 0, 0, 0.4263], ["Mn", "1b", 0.5, 0.5, 0.2414], ["In", "1b", 0.5, 0.5, 0.6941]], "relaxed_in": "r²SCAN", "starting_structure": "a calculated one from the Alexandria database"}, "values": {"curie_temperature_K": 1200, "mean_field_temperature_K": 1740, "curie_weiss_temperature_K": 1740, "model_keeps_the_order": true, "magnon_bandwidth_meV": 460, "mean_spins_within_spheres_μB": {"Mn": 2.6}, "chief_couplings": [{"pair": "Mn–Mn", "distance_Å": 3.26, "neighbours": 4, "J_meV": 68.0}, {"pair": "Mn–Mn", "distance_Å": 4.6, "neighbours": 4, "J_meV": 24.3}, {"pair": "Mn–Mn", "distance_Å": 6.51, "neighbours": 4, "J_meV": 13.0}, {"pair": "Mn–Mn", "distance_Å": 7.28, "neighbours": 8, "J_meV": 1.5}, {"pair": "Mn–Mn", "distance_Å": 8.25, "neighbours": 8, "J_meV": 1.0}]}, "ground_state": {"method": "r²SCAN", "program": "dft", "energy_above_hull_meV_per_atom": 62, "magnetic_order": "ferrimagnetic"}, "notes_on_the_results": {"notes": ["In this calculation it is a metal. The moments on Hf (0.35 μB) and Ti (0.94 μB) count as induced, and not as spins.", "All of one atom's couplings add up to: Mn +449 meV. The model fades them out between 7 and 14 Å, and each sum is of the faded ones, though the chief couplings are given whole.", "In the model this order is stable against every small turn, so no spiral, canting or other order lies lower.", "The magnons are from linear spin-wave theory without anisotropy, and the stiffness D of ħω = Dq² is 2420 meV Å², the geometric mean of three principal values that run from 660 to 4700. That is an exchange stiffness A of 12 pJ/m. The stiffness is for the crystal's own net moment, which is 0.35 times the sum of the model's spins. With the two so far apart, neither stiffness is given as a value. The higher magnons would be broadened by the electrons' spin flips."]}, "run_times": {"this_property": ["r²SCAN single point (4 atoms, 192 k-points, spin-polarised, light settings): 10 s on 4 vCPUs (AMD EPYC).", "r²SCAN single point with exchange couplings (4 atoms, 1,800 k-points, spin-polarised): 5.5 min on 16 vCPUs (AMD EPYC).", "UppASD, classical Heisenberg Monte Carlo temperature scan with the model's ground state and spin waves (1 spin and 76 couplings per cell, supercells of some thousands of spins): 20 s on 16 vCPUs (AMD EPYC).", "Together these used 95 vCPU-minutes."]}}